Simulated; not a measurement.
{"formula": "RbGeBr2F", "space_group": "P2_1/m", "property": "spin–orbit splittings at the band edges", "method": {"name": "r²SCAN with spin–orbit coupling", "program": "dft", "known_error": "In our tests on 11 semiconductors with no atom heavier than tellurium, r²SCAN's split-off energies were typically 5% under the measured ones (in Carrier and Wei, arXiv:cond-mat/0403409), while its gaps are usually too narrow, and its spin splittings have had only one test against measurement (Sakano et al., arXiv:1205.3005)."}, "notes": ["The bands, and so the gap, were made self-consistent with spin–orbit coupling, with no atom moved.", "The crystal has an inversion, which with time reversal keeps every level twofold, so no band's spins are split.", "Coordinates of k are in the reciprocal axes of the conventional cell.", "The remaining notes are on the crystal's structure and ground state.", "The gap of a halide in r²SCAN+rVV10 is typically 25 to 35% too narrow, by our tests."], "structure": {"cell": {"a": 5.444, "b": 8.041, "c": 8.003, "beta": 109.45}, "sites": [["Rb", "2e", 0.1575, 0.25, 0.3136], ["Ge", "2e", 0.5023, 0.25, 0.9335], ["Br", "4f", 0.3509, 0.0166, 0.7056], ["F", "2e", 0.1998, 0.25, 0.9793]], "relaxed_in": "r²SCAN+rVV10", "starting_structure": "a calculated one, made by putting other elements into a structure from the Materials Project or the Crystallography Open Database and relaxing it with the learned potential PET-OMat"}, "values": {"r²SCAN_gap_without_the_coupling_eV": 3.9, "r²SCAN_gap_with_the_coupling_eV": 3.88, "valence_top_at": "near k = (0.5, 0.25, 0)", "conduction_bottom_at": "zone-boundary point k = (0, 0, 0.5)", "valence_spin_splitting_meV": 0, "valence_spin_splitting_coefficient_α_eV_Å": 0, "conduction_spin_splitting_meV": 0, "conduction_spin_splitting_coefficient_α_eV_Å": 0}, "ground_state": {"method": "r²SCAN+rVV10", "program": "dft", "energy_above_hull_meV_per_atom": 80, "magnetic_order": "none"}, "notes_on_the_results": {"notes": ["Without the coupling, neither edge is a threefold level that lies clear of the other bands, so no split-off energy is given."]}, "run_times": {"this_property": ["r²SCAN single point, 2 runs (10 atoms): 7 s (24 k-points) and 16 s (120 k-points) on 4 vCPUs (Intel Xeon).", "r²SCAN single point with band energies (10 atoms, 24 k-points, bands at 77 k-points): 8 s on 16 vCPUs (Intel Xeon).", "r²SCAN single point with band energies, 2 runs (10 atoms, 24 k-points): 8 s (bands at 10 k-points) and 11 s (bands at 25 k-points) on 4 vCPUs (Intel Xeon).", "r²SCAN+SOC single point with band energies (10 atoms, 24 k-points, with a search for the band edges over many further k-points): 13 s on 16 vCPUs (Intel Xeon).", "Together these used 8.4 vCPU-minutes."]}}